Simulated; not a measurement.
{"formula": "Ti2Ga3", "space_group": "Fdd2", "property": "orbital make-up of the electronic states", "method": {"name": "r²SCAN, with Löwdin's projections of the states", "program": "our DFT code", "known_error": "In our tests on 61 crystals, our DFT code and VASP agreed within 0.05 eV on a centre and 1 point on a share nine times in ten, but another choice of orbitals often changes a share by 10 to 60% of itself, and typically moves a centre by 0.1 eV, or by 0.3 for an early metal's d and 0.7 for a metal's p."}, "notes": ["Our DFT code projects the states on free atoms' orbitals, made orthogonal by Löwdin's method, and our own script averages over energy, so counts and shares are approximate.", "A shell's centre is the mean energy of the middle 80% of its filled states, over all its element's atoms, and its marks are the means around their 10% and 90% points. Its count includes its share of the bonds, so a formally empty shell has one too.", "Energies are from the Fermi level, and states are counted down to −17 eV. A shell may have gaps between its marks, so its centre is a mean and needn't be a level. Weight in a distant band can pull a mark far out, and the centre too.", "Densities of states are of both spins, and are converged to about 5%, except beside narrow peaks and in dips. Those at the Fermi level are averaged over about 0.1 eV, so beside a steep edge they take in its tail.", "The rest of the states lies in shells that aren't named, such as most elements' outer s, or in no orbital, as between the atoms. Most metals' empty p shells aren't projected on, so their neighbours' counts and shares take in part of that weight."], "structure": {"cell": {"a": 9.095, "b": 13.013, "c": 5.257}, "sites": [["Ti", "16b", 0.061, 0.1973, 0], ["Ga", "8a", 0, 0, 0.1092], ["Ga", "16b", 0.0651, 0.1115, 0.5154]], "relaxed_in": "r²SCAN", "starting_structure": "a calculated one from the Alexandria database"}, "values": {"filled_shells": {"Ti 3d": {"electrons_per_atom": 3.0, "centre_eV": -1.39, "lower_mark_eV": -4.6, "upper_mark_eV": -0.2}, "Ga 4s": {"electrons_per_atom": 1.1, "centre_eV": -6.68, "lower_mark_eV": -10.2, "upper_mark_eV": -2.6}, "Ga 4p": {"electrons_per_atom": 2.3, "centre_eV": -3.49, "lower_mark_eV": -8.3, "upper_mark_eV": -1.0}}, "states_at_the_fermi_level_per_eV_per_atom": 0.49, "mean_states_per_eV_per_atom_in_ranges_from_the_fermi_level": {"−1.5 to 0 eV": 0.69, "−0.3 to 0 eV": 0.7, "0 to 0.3 eV": 0.36, "0 to 1.5 eV": 0.57}, "shares_at_the_fermi_level_percent": {"Ti 3d": 80, "Ga 4p": 15, "Ga 4s": 1, "the rest": 3}, "states_at_the_fermi_level_per_eV_per_atom_of_its_element": {"Ti 3d": 0.98, "Ga 4s": 0.012, "Ga 4p": 0.12}}, "ground_state": {"method": "r²SCAN", "program": "our DFT code", "energy_above_hull_meV_per_atom": 8, "magnetic_order": "none"}, "notes_on_the_results": {"notes": ["Within 1.5 eV of the Fermi level the density of states, per eV and atom and averaged over about 0.1 eV, is highest (1.06) at the upper end of that range. Within 1.5 eV of the Fermi level it is lowest (0.29) at +0.35 eV.", "The remaining notes are on the crystal's structure and ground state.", "The crystal lies 8 meV per atom above another structure of this formula, a measured one (COD 1522704) in space group P4/m."]}, "run_times": {"this_property": ["Our DFT code, r²SCAN single point with density of states (10 atoms, 8×8×8 k-mesh, 15×15×15 k-mesh for the density of states): 71 s on 16 vCPUs (AMD EPYC)."]}}